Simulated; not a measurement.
{"fragment": "CH3C(C)CH2", "formula": "C4H5", "face": "Ir(111)", "about": "Part of a network of reactions for the thermal atomic layer deposition of Ir on itself. The slab was cut from the crystal at rev-vdW-DF2's lattice (a = 3.859 Å), and is 11.1 Å thick, with its lowest 67% of atoms held. In rev-vdW-DF2's tests of this slab with Cl, CO and an adatom, a finer k-mesh than the energies' moved an energy of adsorption by up to 0.02 eV (1.0%), a wider cell (where the site was the same) by 0.05 eV (2.3%), and more held layers by 0.06 eV (2.9%), where the percentages are of those energies' mean size.", "method": "Plane-wave PAW DFT. rev-vdW-DF2 made the structures and vibrations, from starts that learned potentials proposed, and r²SCAN+rVV10, optB88-vdW and RPBE are single points on those structures. optB88-vdW is close kin to rev-vdW-DF2, so their agreement shows little, and RPBE has no dispersion, so it binds large fragments too weakly. A star marks what is adsorbed. Each fragment is alone in its cell on a clean face, where a film that grows is crowded and rough. Energies are electronic, with no zero-point energy unless they say so. The slab is Ir96, with its lowest 64 atoms held, in a cell of 1.03 nm² by 30 Å, with a dipole correction. Its k-mesh is 2×2 shifted for structures and 3×3 shifted for energies, which are extrapolated from a Gaussian smearing of 0.2 eV. Each energy had a search for lower electronic states. rev-vdW-DF2's also tested for a magnet, and the other methods have spin only where it found one. Free molecules and solids were relaxed in rev-vdW-DF2 too, in cells and meshes of their own, and each method has one cutoff for them and the slab. Atoms count as bonded within 1.22 times the sum of their covalent radii plus 0.1 Å, and hollows of different stacking aren't told apart. Wavenumbers are with the slab held still, so by the reduced mass the stretch of a bond to one of its atoms is too low, by up to about half where that atom is much the lighter.", "search": "The learned potential PET-MAD relaxed 112 starts, which were made by docking it at random sites. It then tried 64 changes to the lowest. Another learned potential relaxed 144 more starts. DFT relaxed 3 of the proposed structures.", "known_errors": ["Against 9 binding energies of H, O and small molecules on Ru, Rh and Ir, derived from measurements, the mean absolute error was 0.33 eV (29% of the mean size) in rev-vdW-DF2, 0.49 (43%) in r²SCAN+rVV10, 0.33 (29%) in optB88-vdW and 0.29 (25%) in RPBE. In rev-vdW-DF2, all of them were too strong. RPBE's error is mostly that of NH₃ and two alkanes, which it binds too weakly or not at all. In rev-vdW-DF2, 7 differences between them of over 0.2 eV (0.61 on average) were 25% off, and 100% had the right sign. So rev-vdW-DF2 missed our pass mark (0.2 eV and 25%, with differences under 50% off and 85% right in sign). Trends between faces are barely tested. No measured case had a halogen, a precursor or a large ligand, or was on Mo or a compound.", "A random 75 early fragments were searched again, about three times as hard and from another seed. In rev-vdW-DF2 that found a state over 0.1 eV lower (3% of a mean formation energy) in 6 of them, by at most 0.8 eV. The larger ones among them had had about 50 to 65 starts on PET-MAD, where later ones have 112."], "formation_energy_eV": {"reaction": "4 CH4(g) → CH3C(C)CH2* + 5.5 H2(g)", "rev-vdW-DF2": 2.65, "r²SCAN+rVV10": 2.89, "optB88-vdW": 2.75, "RPBE": 4.11, "range": "1.46 eV, 47% of their mean size (0.24 eV without RPBE)", "signs": "agree"}, "in_rev-vdW-DF2": {"bonded": "C to 3 Ir; C to 1 Ir (×2)", "bonds_to_the_slab_Å": {"C1–Ir(s)": [1.99, 2.02, 2.09], "C2–Ir(s)": [2.22], "C3–Ir(s)": [2.16]}, "own_bonds_Å": {"C1–C2": 1.44, "C2–C3": 1.51, "C3–H4": 1.1, "C3–H5": 1.1, "C2–C6": 1.5, "C6–H7": 1.1, "C6–H8": 1.1, "C6–H9": 1.1}, "bader_charge_e": -0.36, "bader_charges_e": {"C1": -0.4, "C2": -0.03, "C3": -0.1, "H4": 0.04, "H5": 0.03, "C6": 0.04, "H7": 0.02, "H8": 0.02, "H9": 0.03}, "work_function_eV": {"clean": 5.75, "with_it": 5.09}, "d_band_centre_of_the_bonded_atoms_when_clean_eV": -2.13, "largest_move_of_a_slab_atom_Å": 0.16, "wavenumbers_cm-1": "132 143 206 227 310 373 399 524 547 618 692 829 956 973 1035 1056 1159 1281 1347 1385 1418 1424 2921 2944 2987 3009 3022", "poses_and_their_eV_above_it_on_the_structures_mesh": [["C to 3 Ir; C to 1 Ir (×2)", 0.0], ["C to 3 Ir; C to 1 Ir (×2)", 0.05], ["C to 3 Ir", 0.37]], "structure_Å": "C1 0.00 0.00 1.27; C2 0.37 1.11 2.11; C3 1.85 1.42 2.17; H4 2.43 0.61 2.63; H5 2.03 2.36 2.71; C6 -0.53 1.63 3.20; H7 -0.42 2.72 3.30; H8 -0.25 1.17 4.16; H9 -1.59 1.40 2.99; Ir(s) -1.50 -0.75 0.14; Ir(s) 1.32 -0.82 0.03; Ir(s) -0.14 1.68 0.03; Ir(s) 2.60 1.62 0.16"}, "run_times": ["a search for a fragment's poses with the learned potential PET-MAD (105 atoms): 598 s on 16 vCPUs (AMD EPYC).", "relaxations with a learned potential, and not DFT (105 atoms): 25 s on one shared H100.", "rev-vdW-DF2 relaxation of a slab, 4 runs (96 to 105 atoms): 58 to 335 s each on 16 vCPUs (AMD EPYC).", "rev-vdW-DF2 single point on a slab, with a search for lower electronic states, 3 runs (96 to 105 atoms): 37 to 579 s each on 16 vCPUs (AMD EPYC).", "r²SCAN+rVV10 single point on a slab, with a search for lower electronic states, 2 runs (96 to 105 atoms): 276 to 310 s each on 16 vCPUs (AMD EPYC).", "optB88-vdW single point on a slab, with a search for lower electronic states, 2 runs (96 to 105 atoms): 70 to 143 s each on 16 vCPUs (AMD EPYC).", "RPBE single point on a slab, with a search for lower electronic states, 2 runs (96 to 105 atoms): 52 to 87 s each on 16 vCPUs (AMD EPYC).", "rev-vdW-DF2 force constants of an adsorbate by finite differences in the DFT code, 2 runs (105 atoms): 780 to 1,024 s each on 16 vCPUs (AMD EPYC)."]}